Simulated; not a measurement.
{"material": "amorphous Er₂Hf₂O₇ on GaN", "family": "amorphous insulators on GaN and silicon carbide", "design": {"channel": "GaN", "host": "Hf", "guest": "Er", "share": 0.5, "nitrogen": 0}, "what": "one periodic stack of amorphous Er₂Hf₂O₇ and GaN(0001), with two interfaces", "formula": "Er18Ga120Hf18H18N120O72", "method": "Quenched from the melt with the learned potential PET-MAD, and partly relaxed in r²SCAN (our DFT code) with the channel's inner planes held. The barriers use this stack's line-up, HSE06 edges for the channel, and dielectric-dependent PBE0 edges for the vibrating glass. The channel is two mirrored halves, whose backs are capped with hydrogen and face each other across a gap.", "check_against_measurements": {"summary": "Barriers for holes were compared with 18 photoemission values from three groups, mostly of simple oxides on GaN. A change of insulator within one group's values was 0.63 eV off, against 1.03 eV for predicting no change, but among the metal oxides alone it was hardly better than predicting no change. Barriers for electrons failed the same check (1.6 eV off, no better than no change), and oxynitrides, the interface's own dipole and the other properties are unchecked.", "properties": {"barrier for holes": {"bar": "missed, with an error in a change of 0.63 eV, where 0.5 was allowed and predicting no change gives 1.03", "least_change_taken_as_resolved": "0.65 eV"}}, "failed": {"barrier for electrons": "an error in a change of 1.63 eV, against a bar of 0.50 and 1.60 for predicting no change"}}, "caveats": ["The learned potential treated Er as Y. DFT has Er with its 4f shell in the core, so the edges leave out any 4f levels.", "The hybrid's gaps of these glasses can miss those of real films by about 2 eV either way. Silica's is 9.9 eV against a measured 8.9 (Afanas'ev and Stesmans, 2000), and MgO's barriers on GaN are 2.3 eV for holes and 0.1 for electrons, against a measured 1.2 and 2.8 (Supardan and colleagues, 2019)."], "caution": "Some of these results are doubtful; see the notes after them.", "against_photoemission": "This very pair wasn't compared. In the check's HfO₂ on GaN, the barrier for holes is 0.31 eV above the median of 2 series of measurements (whose values span 1.3 eV). This design may miss by another amount.", "quench_ps": 13.8, "barriers_ev": {"electrons": 2.055, "holes": 0.832}, "r2scan_gap_at_one_k_point_ev": 2.069, "largest_force_left_ev_angstrom": 0.036, "structure_from_learned_potential": {"lattice_angstrom": [[9.567, 5.524, 0.0], [-9.567, 5.524, 0.0], [0.0, 0.0, 44.88]], "sites_fractional": [["Ga", 0.9997, 0.5004, 0.6239], ["Ga", 0.1624, 0.8311, 0.6213], ["Ga", 0.9948, 0.9987, 0.624], ["Ga", 0.1673, 0.3326, 0.6259], ["Ga", 0.3283, 0.6666, 0.6261], ["Ga", 0.3292, 0.1629, 0.6246], ["Ga", 0.4982, 0.5011, 0.628], ["Ga", 0.6642, 0.8356, 0.6287], ["Ga", 0.4993, 0.0007, 0.6255], ["Ga", 0.6601, 0.3301, 0.6227], ["Ga", 0.8285, 0.661, 0.6273], ["Ga", 0.8332, 0.1683, 0.6248], ["N", 0.1646, 0.6656, 0.6095], ["N", 0.3322, 0.9992, 0.6103], ["N", 0.1641, 0.1646, 0.6106], ["N", 0.3333, 0.5013, 0.6122], ["N", 0.4977, 0.8311, 0.6122], ["N", 0.4925, 0.3331, 0.6112], ["N", 0.6644, 0.6676, 0.6131], ["N", 0.8282, 0.998, 0.6112], ["N", 0.6665, 0.1668, 0.6101], ["N", 0.8307, 0.4986, 0.6106], ["N", 0.9918, 0.8293, 0.6109], ["N", 0.0013, 0.3343, 0.611], ["Ga", 0.167, 0.666, 0.5665], ["Ga", 0.3342, 0.0006, 0.5669], ["Ga", 0.1665, 0.1667, 0.5672], ["Ga", 0.3338, 0.5003, 0.5682], ["Ga", 0.5001, 0.8327, 0.5682], ["Ga", 0.4986, 0.334, 0.5674], ["Ga", 0.6663, 0.6671, 0.5687], ["Ga", 0.8318, 0.999, 0.5676], ["Ga", 0.6669, 0.1665, 0.567], ["Ga", 0.8334, 0.5006, 0.5672], ["Ga", 0.9977, 0.8323, 0.5672], ["Ga", 0.0003, 0.3333, 0.5674], ["N", 0.0, 0.5, 0.553], ["N", 0.1667, 0.8333, 0.553], ["N", 0.0, 0.0, 0.553], ["N", 0.1667, 0.3333, 0.553], ["N", 0.3333, 0.6667, 0.553], ["N", 0.3333, 0.1667, 0.553], ["N", 0.5, 0.5, 0.553], ["N", 0.6667, 0.8333, 0.553], ["N", 0.5, 0.0, 0.553], ["N", 0.6667, 0.3333, 0.553], ["N", 0.8333, 0.6667, 0.553], ["N", 0.8333, 0.1667, 0.553], ["Ga", 0.0, 0.5, 0.5094], ["Ga", 0.1667, 0.8333, 0.5094], ["Ga", 0.0, 0.0, 0.5094], ["Ga", 0.1667, 0.3333, 0.5094], ["Ga", 0.3333, 0.6667, 0.5094], ["Ga", 0.3333, 0.1667, 0.5094], ["Ga", 0.5, 0.5, 0.5094], ["Ga", 0.6667, 0.8333, 0.5094], ["Ga", 0.5, 0.0, 0.5094], ["Ga", 0.6667, 0.3333, 0.5094], ["Ga", 0.8333, 0.6667, 0.5094], ["Ga", 0.8333, 0.1667, 0.5094], ["N", 0.1667, 0.6667, 0.4952], ["N", 0.3333, 1.0, 0.4952], ["N", 0.1667, 0.1667, 0.4952], ["N", 0.3333, 0.5, 0.4952], ["N", 0.5, 0.8333, 0.4952], ["N", 0.5, 0.3333, 0.4952], ["N", 0.6667, 0.6667, 0.4952], ["N", 0.8333, 1.0, 0.4952], ["N", 0.6667, 0.1667, 0.4952], ["N", 0.8333, 0.5, 0.4952], ["N", 0.0, 0.8333, 0.4952], ["N", 1.0, 0.3333, 0.4952], ["Ga", 0.1667, 0.6667, 0.4516], ["Ga", 0.3333, 1.0, 0.4516], ["Ga", 0.1667, 0.1667, 0.4516], ["Ga", 0.3333, 0.5, 0.4516], ["Ga", 0.5, 0.8333, 0.4516], ["Ga", 0.5, 0.3333, 0.4516], ["Ga", 0.6667, 0.6667, 0.4516], ["Ga", 0.8333, 1.0, 0.4516], ["Ga", 0.6667, 0.1667, 0.4516], ["Ga", 0.8333, 0.5, 0.4516], ["Ga", 0.0, 0.8333, 0.4516], ["Ga", 1.0, 0.3333, 0.4516], ["N", 0.0, 0.5, 0.4373], ["N", 0.1667, 0.8333, 0.4373], ["N", 0.0, 0.0, 0.4373], ["N", 0.1667, 0.3333, 0.4373], ["N", 0.3333, 0.6667, 0.4373], ["N", 0.3333, 0.1667, 0.4373], ["N", 0.5, 0.5, 0.4373], ["N", 0.6667, 0.8333, 0.4373], ["N", 0.5, 0.0, 0.4373], ["N", 0.6667, 0.3333, 0.4373], ["N", 0.8333, 0.6667, 0.4373], ["N", 0.8333, 0.1667, 0.4373], ["Ga", 0.0, 0.5, 0.3937], ["Ga", 0.1667, 0.8333, 0.3937], ["Ga", 0.0, 0.0, 0.3937], ["Ga", 0.1667, 0.3333, 0.3937], ["Ga", 0.3333, 0.6667, 0.3937], ["Ga", 0.3333, 0.1667, 0.3937], ["Ga", 0.5, 0.5, 0.3937], ["Ga", 0.6667, 0.8333, 0.3937], ["Ga", 0.5, 0.0, 0.3937], ["Ga", 0.6667, 0.3333, 0.3937], ["Ga", 0.8333, 0.6667, 0.3937], ["Ga", 0.8333, 0.1667, 0.3937], ["N", 0.1667, 0.6667, 0.3794], ["N", 0.3333, 1.0, 0.3794], ["N", 0.1667, 0.1667, 0.3794], ["N", 0.3333, 0.5, 0.3794], ["N", 0.5, 0.8333, 0.3794], ["N", 0.5, 0.3333, 0.3794], ["N", 0.6667, 0.6667, 0.3794], ["N", 0.8333, 1.0, 0.3794], ["N", 0.6667, 0.1667, 0.3794], ["N", 0.8333, 0.5, 0.3794], ["N", 0.0, 0.8333, 0.3794], ["N", 1.0, 0.3333, 0.3794], ["H", 0.3333, 1.0, 0.3567], ["H", 0.1667, 0.1667, 0.3567], ["H", 0.3333, 0.5, 0.3567], ["H", 0.5, 0.8333, 0.3567], ["H", 0.6667, 0.6667, 0.3567], ["H", 0.6667, 0.1667, 0.3567], ["H", 0.8333, 0.5, 0.3567], ["H", 0.0, 0.8333, 0.3567], ["H", 1.0, 0.3333, 0.3567], ["Ga", 0.0049, 0.5043, 0.0005], ["Ga", 0.1673, 0.8325, 0.0027], ["Ga", 0.0086, 0.0004, 0.9996], ["Ga", 0.1697, 0.3363, 0.9986], ["Ga", 0.3347, 0.668, 0.0009], ["Ga", 0.3371, 0.1682, 0.0013], ["Ga", 0.5013, 0.5009, 0.0013], ["Ga", 0.6689, 0.8363, 0.0077], ["Ga", 0.5038, 0.0031, 0.9982], ["Ga", 0.6719, 0.3355, 0.0007], ["Ga", 0.8374, 0.6701, 0.9964], ["Ga", 0.8368, 0.1722, 0.9988], ["N", 0.1704, 0.6681, 0.0157], ["N", 0.337, 0.001, 0.0145], ["N", 0.1703, 0.17, 0.0142], ["N", 0.3352, 0.5015, 0.0147], ["N", 0.5014, 0.8353, 0.0147], ["N", 0.504, 0.3351, 0.0146], ["N", 0.6708, 0.6688, 0.0137], ["N", 0.8394, 0.0034, 0.0131], ["N", 0.6702, 0.1686, 0.0144], ["N", 0.8363, 0.5049, 0.0138], ["N", 0.9985, 0.8317, 0.0146], ["N", 0.0035, 0.3363, 0.0139], ["Ga", 0.1667, 0.6663, 0.0586], ["Ga", 0.3344, 0.0004, 0.0579], ["Ga", 0.1674, 0.1677, 0.0577], ["Ga", 0.3329, 0.4996, 0.0579], ["Ga", 0.4983, 0.8337, 0.0587], ["Ga", 0.5007, 0.3331, 0.0581], ["Ga", 0.6678, 0.6652, 0.0583], ["Ga", 0.8364, 0.0029, 0.0582], ["Ga", 0.6672, 0.1669, 0.0576], ["Ga", 0.834, 0.5011, 0.0574], ["Ga", 0.9989, 0.8325, 0.0578], ["Ga", 0.0009, 0.3341, 0.0574], ["N", 0.0, 0.5, 0.0721], ["N", 0.1667, 0.8333, 0.0721], ["N", 0.0, 0.0, 0.0721], ["N", 0.1667, 0.3333, 0.0721], ["N", 0.3333, 0.6667, 0.0721], ["N", 0.3333, 0.1667, 0.0721], ["N", 0.5, 0.5, 0.0721], ["N", 0.6667, 0.8333, 0.0721], ["N", 0.5, 0.0, 0.0721], ["N", 0.6667, 0.3333, 0.0721], ["N", 0.8333, 0.6667, 0.0721], ["N", 0.8333, 0.1667, 0.0721], ["Ga", 0.0, 0.5, 0.1157], ["Ga", 0.1667, 0.8333, 0.1157], ["Ga", 0.0, 0.0, 0.1157], ["Ga", 0.1667, 0.3333, 0.1157], ["Ga", 0.3333, 0.6667, 0.1157], ["Ga", 0.3333, 0.1667, 0.1157], ["Ga", 0.5, 0.5, 0.1157], ["Ga", 0.6667, 0.8333, 0.1157], ["Ga", 0.5, 0.0, 0.1157], ["Ga", 0.6667, 0.3333, 0.1157], ["Ga", 0.8333, 0.6667, 0.1157], ["Ga", 0.8333, 0.1667, 0.1157], ["N", 0.1667, 0.6667, 0.13], ["N", 0.3333, 1.0, 0.13], ["N", 0.1667, 0.1667, 0.13], ["N", 0.3333, 0.5, 0.13], ["N", 0.5, 0.8333, 0.13], ["N", 0.5, 0.3333, 0.13], ["N", 0.6667, 0.6667, 0.13], ["N", 0.8333, 1.0, 0.13], ["N", 0.6667, 0.1667, 0.13], ["N", 0.8333, 0.5, 0.13], ["N", 0.0, 0.8333, 0.13], ["N", 1.0, 0.3333, 0.13], ["Ga", 0.1667, 0.6667, 0.1736], ["Ga", 0.3333, 1.0, 0.1736], ["Ga", 0.1667, 0.1667, 0.1736], ["Ga", 0.3333, 0.5, 0.1736], ["Ga", 0.5, 0.8333, 0.1736], ["Ga", 0.5, 0.3333, 0.1736], ["Ga", 0.6667, 0.6667, 0.1736], ["Ga", 0.8333, 1.0, 0.1736], ["Ga", 0.6667, 0.1667, 0.1736], ["Ga", 0.8333, 0.5, 0.1736], ["Ga", 0.0, 0.8333, 0.1736], ["Ga", 1.0, 0.3333, 0.1736], ["N", 0.0, 0.5, 0.1879], ["N", 0.1667, 0.8333, 0.1879], ["N", 0.0, 0.0, 0.1879], ["N", 0.1667, 0.3333, 0.1879], ["N", 0.3333, 0.6667, 0.1879], ["N", 0.3333, 0.1667, 0.1879], ["N", 0.5, 0.5, 0.1879], ["N", 0.6667, 0.8333, 0.1879], ["N", 0.5, 0.0, 0.1879], ["N", 0.6667, 0.3333, 0.1879], ["N", 0.8333, 0.6667, 0.1879], ["N", 0.8333, 0.1667, 0.1879], ["Ga", 0.0, 0.5, 0.2315], ["Ga", 0.1667, 0.8333, 0.2315], ["Ga", 0.0, 0.0, 0.2315], ["Ga", 0.1667, 0.3333, 0.2315], ["Ga", 0.3333, 0.6667, 0.2315], ["Ga", 0.3333, 0.1667, 0.2315], ["Ga", 0.5, 0.5, 0.2315], ["Ga", 0.6667, 0.8333, 0.2315], ["Ga", 0.5, 0.0, 0.2315], ["Ga", 0.6667, 0.3333, 0.2315], ["Ga", 0.8333, 0.6667, 0.2315], ["Ga", 0.8333, 0.1667, 0.2315], ["N", 0.1667, 0.6667, 0.2457], ["N", 0.3333, 1.0, 0.2457], ["N", 0.1667, 0.1667, 0.2457], ["N", 0.3333, 0.5, 0.2457], ["N", 0.5, 0.8333, 0.2457], ["N", 0.5, 0.3333, 0.2457], ["N", 0.6667, 0.6667, 0.2457], ["N", 0.8333, 1.0, 0.2457], ["N", 0.6667, 0.1667, 0.2457], ["N", 0.8333, 0.5, 0.2457], ["N", 0.0, 0.8333, 0.2457], ["N", 1.0, 0.3333, 0.2457], ["H", 0.3333, 1.0, 0.2685], ["H", 0.1667, 0.1667, 0.2685], ["H", 0.3333, 0.5, 0.2685], ["H", 0.5, 0.8333, 0.2685], ["H", 0.6667, 0.6667, 0.2685], ["H", 0.6667, 0.1667, 0.2685], ["H", 0.8333, 0.5, 0.2685], ["H", 0.0, 0.8333, 0.2685], ["H", 1.0, 0.3333, 0.2685], ["O", 0.679, 0.3473, 0.959], ["O", 0.3067, 0.2856, 0.7959], ["O", 0.2076, 0.5419, 0.9104], ["Er", 0.3298, 0.9151, 0.8601], ["Hf", 0.005, 0.1792, 0.6926], ["Hf", 0.8101, 0.4531, 0.6886], ["O", 0.8737, 0.3344, 0.7652], ["O", 0.8146, 0.4957, 0.8473], ["Er", 0.4478, 0.6519, 0.8563], ["Er", 0.2519, 0.2411, 0.8705], ["Hf", 0.6603, 0.04, 0.6948], ["O", 0.9752, 0.5742, 0.7191], ["O", 0.3263, 0.6626, 0.9599], ["O", 0.0321, 0.4211, 0.8277], ["O", 0.3197, 0.1397, 0.6673], ["O", 0.5057, 0.6531, 0.9054], ["O", 0.5259, 0.204, 0.9066], ["O", 0.2914, 0.6547, 0.6669], ["O", 0.4119, 0.0129, 0.8098], ["Hf", 0.0653, 0.4862, 0.7488], ["Er", 0.754, 0.6497, 0.8265], ["O", 0.4444, 0.188, 0.7445], ["O", 0.4984, 0.507, 0.6705], ["Er", 0.9912, 0.776, 0.7527], ["Er", 0.4658, 0.2366, 0.8147], ["Er", 0.8302, 0.0991, 0.7652], ["O", 0.1725, 0.3233, 0.6668], ["O", 0.4953, 0.4945, 0.9603], ["O", 0.0432, 0.6303, 0.7755], ["O", 0.8499, 0.1781, 0.9583], ["O", 0.7751, 0.7899, 0.8646], ["O", 0.2658, 0.4237, 0.8467], ["Hf", 0.1853, 0.6954, 0.9324], ["Hf", 0.1129, 0.9685, 0.8162], ["Er", 0.5092, 0.699, 0.7709], ["O", 0.8361, 0.776, 0.7251], ["O", 0.503, 0.3694, 0.8548], ["O", 0.2403, 0.6342, 0.7253], ["Hf", 0.6861, 0.6964, 0.696], ["Er", 0.8583, 0.0363, 0.8597], ["O", 0.5273, 0.0038, 0.9589], ["O", 0.0423, 0.0049, 0.9592], ["O", 0.1645, 0.8302, 0.9618], ["O", 0.147, 0.8267, 0.6625], ["O", 0.1367, 0.8165, 0.8331], ["Hf", 0.1518, 0.6847, 0.6913], ["O", 0.9228, 0.8151, 0.7999], ["O", 0.8167, 0.3473, 0.9032], ["O", 0.2654, 0.6826, 0.8566], ["Hf", 0.6568, 0.3531, 0.8736], ["O", 0.0135, 0.539, 0.96], ["O", 0.2684, 0.8846, 0.9094], ["O", 0.7863, 0.9849, 0.9098], ["O", 0.5395, 0.8964, 0.8525], ["Hf", 0.1496, 0.3287, 0.8101], ["O", 0.6676, 0.3976, 0.7895], ["Er", 0.4752, 0.3167, 0.6955], ["O", 0.1115, 0.0893, 0.7185], ["O", 0.0735, 0.3507, 0.7188], ["O", 0.0134, 0.2404, 0.8852], ["Hf", 0.5069, 0.3371, 0.9344], ["Hf", 0.2061, 0.001, 0.9356], ["O", 0.6769, 0.498, 0.9094], ["O", 0.1322, 0.07, 0.9045], ["Er", 0.6768, 0.1225, 0.9275], ["O", 0.3533, 0.1659, 0.9592], ["O", 0.521, 0.0135, 0.6651], ["O", 0.6286, 0.1284, 0.7755], ["Hf", 0.8499, 0.511, 0.9331], ["Hf", 0.6629, 0.2988, 0.7507], ["O", 0.5296, 0.9458, 0.7275], ["O", 0.6735, 0.8437, 0.671], ["O", 0.6445, 0.3365, 0.6632], ["O", 0.3385, 0.351, 0.7261], ["Er", 0.8134, 0.3379, 0.8136], ["O", 0.2051, 0.4914, 0.7812], ["O", 0.6269, 0.207, 0.843], ["O", 0.0596, 0.1905, 0.7738], ["O", 0.3943, 0.794, 0.7889], ["O", 0.1794, 0.3439, 0.9576], ["O", 0.8485, 0.1656, 0.6658], ["O", 0.8047, 0.6292, 0.6691], ["Er", 0.0055, 0.1548, 0.9302], ["O", 0.5273, 0.6461, 0.7238], ["O", 0.6748, 0.4544, 0.7203], ["O", 0.8263, 0.6665, 0.9549], ["Er", 0.0432, 0.4549, 0.877], ["O", 0.8349, 0.0599, 0.7188], ["Hf", 0.5825, 0.9859, 0.8121], ["Er", 0.3153, 0.5074, 0.6992], ["Er", 0.7259, 0.75, 0.9112], ["O", 0.0604, 0.1132, 0.8348], ["O", 0.184, 0.996, 0.7737], ["Er", 0.1839, 0.6587, 0.8112], ["O", 0.0076, 0.0094, 0.6656], ["O", 0.9958, 0.5188, 0.6653], ["O", 0.0145, 0.6234, 0.9062], ["O", 0.3583, 0.3558, 0.912], ["O", 0.2823, 0.0877, 0.8464], ["O", 0.1815, 0.8632, 0.7194], ["O", 0.8004, 0.1237, 0.821], ["Er", 0.3845, 0.959, 0.7562], ["Hf", 0.2338, 0.1971, 0.7548], ["O", 0.6721, 0.9023, 0.7847], ["Hf", 0.3451, 0.5121, 0.9338], ["Hf", 0.154, 0.9859, 0.6869], ["O", 0.7248, 0.2484, 0.7108], ["O", 0.5548, 0.6349, 0.8149]]}, "structure_after_r2scan": {"lattice_angstrom": [[9.567, 5.524, 0.0], [-9.567, 5.524, 0.0], [0.0, 0.0, 44.88]], "sites_fractional": [["Ga", 0.9977, 0.4986, 0.6241], ["Ga", 0.1617, 0.8294, 0.6217], ["Ga", 0.9941, 0.9968, 0.6243], ["Ga", 0.1655, 0.3306, 0.6265], ["Ga", 0.3268, 0.6643, 0.6266], ["Ga", 0.3278, 0.1608, 0.625], ["Ga", 0.4961, 0.4988, 0.6284], ["Ga", 0.6632, 0.8326, 0.629], ["Ga", 0.4993, 0.9988, 0.6251], ["Ga", 0.6587, 0.3284, 0.623], ["Ga", 0.8264, 0.6589, 0.6275], ["Ga", 0.8319, 0.1657, 0.6252], ["N", 0.1635, 0.6639, 0.6097], ["N", 0.3315, 0.9977, 0.6104], ["N", 0.1632, 0.1632, 0.6109], ["N", 0.3315, 0.499, 0.6124], ["N", 0.4968, 0.8285, 0.6122], ["N", 0.491, 0.3313, 0.6113], ["N", 0.6625, 0.6649, 0.6132], ["N", 0.8273, 0.9959, 0.6114], ["N", 0.6664, 0.1659, 0.6101], ["N", 0.829, 0.4971, 0.6106], ["N", 0.991, 0.8274, 0.6111], ["N", 1.0, 0.3325, 0.6113], ["Ga", 0.1669, 0.6659, 0.5668], ["Ga", 0.3341, 0.0005, 0.5671], ["Ga", 0.1665, 0.1667, 0.5675], ["Ga", 0.3335, 0.5, 0.5685], ["Ga", 0.5, 0.8322, 0.5684], ["Ga", 0.4982, 0.3338, 0.5676], ["Ga", 0.666, 0.6667, 0.5689], ["Ga", 0.8316, 0.9988, 0.5678], ["Ga", 0.6671, 0.1665, 0.5671], ["Ga", 0.8331, 0.5005, 0.5674], ["Ga", 0.9975, 0.8321, 0.5674], ["Ga", 0.0003, 0.3331, 0.5677], ["N", 0.0, 0.5, 0.553], ["N", 0.1667, 0.8333, 0.553], ["N", 0.0, 0.0, 0.553], ["N", 0.1667, 0.3333, 0.553], ["N", 0.3333, 0.6667, 0.553], ["N", 0.3333, 0.1667, 0.553], ["N", 0.5, 0.5, 0.553], ["N", 0.6667, 0.8333, 0.553], ["N", 0.5, 0.0, 0.553], ["N", 0.6667, 0.3333, 0.553], ["N", 0.8333, 0.6667, 0.553], ["N", 0.8333, 0.1667, 0.553], ["Ga", 0.0, 0.5, 0.5094], ["Ga", 0.1667, 0.8333, 0.5094], ["Ga", 0.0, 0.0, 0.5094], ["Ga", 0.1667, 0.3333, 0.5094], ["Ga", 0.3333, 0.6667, 0.5094], ["Ga", 0.3333, 0.1667, 0.5094], ["Ga", 0.5, 0.5, 0.5094], ["Ga", 0.6667, 0.8333, 0.5094], ["Ga", 0.5, 0.0, 0.5094], ["Ga", 0.6667, 0.3333, 0.5094], ["Ga", 0.8333, 0.6667, 0.5094], ["Ga", 0.8333, 0.1667, 0.5094], ["N", 0.1667, 0.6667, 0.4952], ["N", 0.3333, 1.0, 0.4952], ["N", 0.1667, 0.1667, 0.4952], ["N", 0.3333, 0.5, 0.4952], ["N", 0.5, 0.8333, 0.4952], ["N", 0.5, 0.3333, 0.4952], ["N", 0.6667, 0.6667, 0.4952], ["N", 0.8333, 1.0, 0.4952], ["N", 0.6667, 0.1667, 0.4952], ["N", 0.8333, 0.5, 0.4952], ["N", 0.0, 0.8333, 0.4952], ["N", 1.0, 0.3333, 0.4952], ["Ga", 0.1667, 0.6667, 0.4516], ["Ga", 0.3333, 1.0, 0.4516], ["Ga", 0.1667, 0.1667, 0.4516], ["Ga", 0.3333, 0.5, 0.4516], ["Ga", 0.5, 0.8333, 0.4516], ["Ga", 0.5, 0.3333, 0.4516], ["Ga", 0.6667, 0.6667, 0.4516], ["Ga", 0.8333, 1.0, 0.4516], ["Ga", 0.6667, 0.1667, 0.4516], ["Ga", 0.8333, 0.5, 0.4516], ["Ga", 0.0, 0.8333, 0.4516], ["Ga", 1.0, 0.3333, 0.4516], ["N", 0.0, 0.5, 0.4373], ["N", 0.1667, 0.8333, 0.4373], ["N", 0.0, 0.0, 0.4373], ["N", 0.1667, 0.3333, 0.4373], ["N", 0.3333, 0.6667, 0.4373], ["N", 0.3333, 0.1667, 0.4373], ["N", 0.5, 0.5, 0.4373], ["N", 0.6667, 0.8333, 0.4373], ["N", 0.5, 0.0, 0.4373], ["N", 0.6667, 0.3333, 0.4373], ["N", 0.8333, 0.6667, 0.4373], ["N", 0.8333, 0.1667, 0.4373], ["Ga", 0.0, 0.5, 0.3937], ["Ga", 0.1667, 0.8333, 0.3937], ["Ga", 0.0, 0.0, 0.3937], ["Ga", 0.1667, 0.3333, 0.3937], ["Ga", 0.3333, 0.6667, 0.3937], ["Ga", 0.3333, 0.1667, 0.3937], ["Ga", 0.5, 0.5, 0.3937], ["Ga", 0.6667, 0.8333, 0.3937], ["Ga", 0.5, 0.0, 0.3937], ["Ga", 0.6667, 0.3333, 0.3937], ["Ga", 0.8333, 0.6667, 0.3937], ["Ga", 0.8333, 0.1667, 0.3937], ["N", 0.1667, 0.6667, 0.3794], ["N", 0.3333, 1.0, 0.3794], ["N", 0.1667, 0.1667, 0.3794], ["N", 0.3333, 0.5, 0.3794], ["N", 0.5, 0.8333, 0.3794], ["N", 0.5, 0.3333, 0.3794], ["N", 0.6667, 0.6667, 0.3794], ["N", 0.8333, 1.0, 0.3794], ["N", 0.6667, 0.1667, 0.3794], ["N", 0.8333, 0.5, 0.3794], ["N", 0.0, 0.8333, 0.3794], ["N", 1.0, 0.3333, 0.3794], ["H", 0.3333, 1.0, 0.3567], ["H", 0.1667, 0.1667, 0.3567], ["H", 0.3333, 0.5, 0.3567], ["H", 0.5, 0.8333, 0.3567], ["H", 0.6667, 0.6667, 0.3567], ["H", 0.6667, 0.1667, 0.3567], ["H", 0.8333, 0.5, 0.3567], ["H", 0.0, 0.8333, 0.3567], ["H", 1.0, 0.3333, 0.3567], ["Ga", 0.0056, 0.5058, 0.9996], ["Ga", 0.1687, 0.8338, 0.002], ["Ga", 0.0094, 0.0012, 0.999], ["Ga", 0.1706, 0.3372, 0.9978], ["Ga", 0.3358, 0.6689, 0.0002], ["Ga", 0.3381, 0.1689, 0.0005], ["Ga", 0.5024, 0.502, 0.0007], ["Ga", 0.6701, 0.8376, 0.0071], ["Ga", 0.5058, 0.0046, 0.9975], ["Ga", 0.6736, 0.3369, 0.9998], ["Ga", 0.8385, 0.6714, 0.9955], ["Ga", 0.8382, 0.1735, 0.9981], ["N", 0.1714, 0.6691, 0.0152], ["N", 0.3385, 0.0023, 0.0141], ["N", 0.1717, 0.1711, 0.0138], ["N", 0.3362, 0.5023, 0.0143], ["N", 0.5023, 0.8363, 0.0144], ["N", 0.5052, 0.3359, 0.014], ["N", 0.672, 0.6699, 0.0134], ["N", 0.8408, 0.0048, 0.0129], ["N", 0.672, 0.1702, 0.014], ["N", 0.8375, 0.5065, 0.0134], ["N", 0.9999, 0.8327, 0.0141], ["N", 0.0049, 0.338, 0.0134], ["Ga", 0.1667, 0.6664, 0.0581], ["Ga", 0.3345, 0.0006, 0.0576], ["Ga", 0.1677, 0.168, 0.0573], ["Ga", 0.3327, 0.4996, 0.0575], ["Ga", 0.4982, 0.8339, 0.0583], ["Ga", 0.5008, 0.3331, 0.0577], ["Ga", 0.668, 0.6653, 0.058], ["Ga", 0.8366, 0.0032, 0.0579], ["Ga", 0.6673, 0.1672, 0.0572], ["Ga", 0.8341, 0.5013, 0.057], ["Ga", 0.999, 0.8325, 0.0574], ["Ga", 0.0011, 0.3344, 0.057], ["N", 0.0, 0.5, 0.0721], ["N", 0.1667, 0.8333, 0.0721], ["N", 0.0, 0.0, 0.0721], ["N", 0.1667, 0.3333, 0.0721], ["N", 0.3333, 0.6667, 0.0721], ["N", 0.3333, 0.1667, 0.0721], ["N", 0.5, 0.5, 0.0721], ["N", 0.6667, 0.8333, 0.0721], ["N", 0.5, 0.0, 0.0721], ["N", 0.6667, 0.3333, 0.0721], ["N", 0.8333, 0.6667, 0.0721], ["N", 0.8333, 0.1667, 0.0721], ["Ga", 0.0, 0.5, 0.1157], ["Ga", 0.1667, 0.8333, 0.1157], ["Ga", 0.0, 0.0, 0.1157], ["Ga", 0.1667, 0.3333, 0.1157], ["Ga", 0.3333, 0.6667, 0.1157], ["Ga", 0.3333, 0.1667, 0.1157], ["Ga", 0.5, 0.5, 0.1157], ["Ga", 0.6667, 0.8333, 0.1157], ["Ga", 0.5, 0.0, 0.1157], ["Ga", 0.6667, 0.3333, 0.1157], ["Ga", 0.8333, 0.6667, 0.1157], ["Ga", 0.8333, 0.1667, 0.1157], ["N", 0.1667, 0.6667, 0.13], ["N", 0.3333, 1.0, 0.13], ["N", 0.1667, 0.1667, 0.13], ["N", 0.3333, 0.5, 0.13], ["N", 0.5, 0.8333, 0.13], ["N", 0.5, 0.3333, 0.13], ["N", 0.6667, 0.6667, 0.13], ["N", 0.8333, 1.0, 0.13], ["N", 0.6667, 0.1667, 0.13], ["N", 0.8333, 0.5, 0.13], ["N", 0.0, 0.8333, 0.13], ["N", 1.0, 0.3333, 0.13], ["Ga", 0.1667, 0.6667, 0.1736], ["Ga", 0.3333, 1.0, 0.1736], ["Ga", 0.1667, 0.1667, 0.1736], ["Ga", 0.3333, 0.5, 0.1736], ["Ga", 0.5, 0.8333, 0.1736], ["Ga", 0.5, 0.3333, 0.1736], ["Ga", 0.6667, 0.6667, 0.1736], ["Ga", 0.8333, 1.0, 0.1736], ["Ga", 0.6667, 0.1667, 0.1736], ["Ga", 0.8333, 0.5, 0.1736], ["Ga", 0.0, 0.8333, 0.1736], ["Ga", 1.0, 0.3333, 0.1736], ["N", 0.0, 0.5, 0.1879], ["N", 0.1667, 0.8333, 0.1879], ["N", 0.0, 0.0, 0.1879], ["N", 0.1667, 0.3333, 0.1879], ["N", 0.3333, 0.6667, 0.1879], ["N", 0.3333, 0.1667, 0.1879], ["N", 0.5, 0.5, 0.1879], ["N", 0.6667, 0.8333, 0.1879], ["N", 0.5, 0.0, 0.1879], ["N", 0.6667, 0.3333, 0.1879], ["N", 0.8333, 0.6667, 0.1879], ["N", 0.8333, 0.1667, 0.1879], ["Ga", 0.0, 0.5, 0.2315], ["Ga", 0.1667, 0.8333, 0.2315], ["Ga", 0.0, 0.0, 0.2315], ["Ga", 0.1667, 0.3333, 0.2315], ["Ga", 0.3333, 0.6667, 0.2315], ["Ga", 0.3333, 0.1667, 0.2315], ["Ga", 0.5, 0.5, 0.2315], ["Ga", 0.6667, 0.8333, 0.2315], ["Ga", 0.5, 0.0, 0.2315], ["Ga", 0.6667, 0.3333, 0.2315], ["Ga", 0.8333, 0.6667, 0.2315], ["Ga", 0.8333, 0.1667, 0.2315], ["N", 0.1667, 0.6667, 0.2457], ["N", 0.3333, 1.0, 0.2457], ["N", 0.1667, 0.1667, 0.2457], ["N", 0.3333, 0.5, 0.2457], ["N", 0.5, 0.8333, 0.2457], ["N", 0.5, 0.3333, 0.2457], ["N", 0.6667, 0.6667, 0.2457], ["N", 0.8333, 1.0, 0.2457], ["N", 0.6667, 0.1667, 0.2457], ["N", 0.8333, 0.5, 0.2457], ["N", 0.0, 0.8333, 0.2457], ["N", 1.0, 0.3333, 0.2457], ["H", 0.3333, 1.0, 0.2685], ["H", 0.1667, 0.1667, 0.2685], ["H", 0.3333, 0.5, 0.2685], ["H", 0.5, 0.8333, 0.2685], ["H", 0.6667, 0.6667, 0.2685], ["H", 0.6667, 0.1667, 0.2685], ["H", 0.8333, 0.5, 0.2685], ["H", 0.0, 0.8333, 0.2685], ["H", 1.0, 0.3333, 0.2685], ["O", 0.6817, 0.3474, 0.9581], ["O", 0.3021, 0.2784, 0.7963], ["O", 0.2132, 0.545, 0.9093], ["Er", 0.3175, 0.9037, 0.8586], ["Hf", 0.0006, 0.172, 0.6933], ["Hf", 0.8047, 0.4503, 0.689], ["O", 0.8648, 0.3231, 0.7655], ["O", 0.7987, 0.4989, 0.8447], ["Er", 0.4333, 0.6474, 0.8564], ["Er", 0.2528, 0.2387, 0.87], ["Hf", 0.6553, 0.036, 0.6957], ["O", 0.9704, 0.5682, 0.7194], ["O", 0.3275, 0.6625, 0.9593], ["O", 0.0246, 0.417, 0.8278], ["O", 0.3161, 0.1365, 0.6676], ["O", 0.507, 0.6546, 0.9036], ["O", 0.5285, 0.2037, 0.9067], ["O", 0.2866, 0.6469, 0.6671], ["O", 0.4092, 0.0124, 0.8098], ["Hf", 0.0568, 0.4776, 0.7487], ["Er", 0.752, 0.6626, 0.827], ["O", 0.4343, 0.1782, 0.743], ["O", 0.4914, 0.5001, 0.6711], ["Er", 0.99, 0.7707, 0.7533], ["Er", 0.4602, 0.2308, 0.8156], ["Er", 0.826, 0.0963, 0.7661], ["O", 0.1676, 0.3196, 0.6674], ["O", 0.4964, 0.4955, 0.9598], ["O", 0.0278, 0.6173, 0.7762], ["O", 0.8519, 0.1791, 0.9576], ["O", 0.7852, 0.8036, 0.8641], ["O", 0.2604, 0.4206, 0.8472], ["Hf", 0.1852, 0.6951, 0.9315], ["Hf", 0.1084, 0.9659, 0.8156], ["Er", 0.5018, 0.6993, 0.7717], ["O", 0.8355, 0.7667, 0.7253], ["O", 0.4883, 0.3525, 0.8557], ["O", 0.2329, 0.6235, 0.7254], ["Hf", 0.68, 0.6881, 0.6975], ["Er", 0.8666, 0.0479, 0.8601], ["O", 0.5325, 0.0072, 0.9582], ["O", 0.0419, 0.007, 0.9586], ["O", 0.1672, 0.8319, 0.9611], ["O", 0.1469, 0.824, 0.6628], ["O", 0.1333, 0.8115, 0.8303], ["Hf", 0.1484, 0.6792, 0.6917], ["O", 0.9178, 0.8144, 0.7993], ["O", 0.8163, 0.3481, 0.9016], ["O", 0.248, 0.6705, 0.8558], ["Hf", 0.6552, 0.3527, 0.8725], ["O", 0.0128, 0.539, 0.9591], ["O", 0.2622, 0.8826, 0.908], ["O", 0.7866, 0.9882, 0.9094], ["O", 0.5167, 0.8847, 0.8517], ["Hf", 0.1452, 0.3235, 0.8104], ["O", 0.6534, 0.3803, 0.7888], ["Er", 0.47, 0.3123, 0.6954], ["O", 0.107, 0.083, 0.719], ["O", 0.0694, 0.3436, 0.7194], ["O", 0.0139, 0.2416, 0.8856], ["Hf", 0.508, 0.3372, 0.9334], ["Hf", 0.2055, 0.0015, 0.9348], ["O", 0.6761, 0.4983, 0.9083], ["O", 0.1318, 0.0732, 0.9042], ["Er", 0.681, 0.1276, 0.9271], ["O", 0.3534, 0.1662, 0.9585], ["O", 0.5232, 0.0107, 0.6645], ["O", 0.6183, 0.1146, 0.774], ["Hf", 0.8499, 0.5121, 0.9316], ["Hf", 0.651, 0.2865, 0.7504], ["O", 0.5155, 0.9399, 0.7265], ["O", 0.6709, 0.8347, 0.6713], ["O", 0.6391, 0.3332, 0.6633], ["O", 0.3324, 0.3442, 0.7256], ["Er", 0.8101, 0.3417, 0.8129], ["O", 0.1973, 0.4857, 0.7815], ["O", 0.6282, 0.2085, 0.8417], ["O", 0.0539, 0.1839, 0.7742], ["O", 0.3803, 0.7874, 0.7878], ["O", 0.1783, 0.3429, 0.9567], ["O", 0.8464, 0.159, 0.666], ["O", 0.7983, 0.6244, 0.669], ["Er", 0.0069, 0.1563, 0.93], ["O", 0.5203, 0.6416, 0.725], ["O", 0.6662, 0.4478, 0.7201], ["O", 0.8276, 0.6683, 0.954], ["Er", 0.0498, 0.4554, 0.8763], ["O", 0.8291, 0.0564, 0.72], ["Hf", 0.5795, 0.9864, 0.8127], ["Er", 0.3102, 0.5014, 0.7], ["Er", 0.7253, 0.7586, 0.9093], ["O", 0.0596, 0.1158, 0.8351], ["O", 0.1788, 0.989, 0.7734], ["Er", 0.1745, 0.6496, 0.8102], ["O", 0.0077, 0.0048, 0.6658], ["O", 0.9901, 0.516, 0.6652], ["O", 0.0155, 0.6203, 0.905], ["O", 0.3581, 0.3548, 0.9114], ["O", 0.2739, 0.0787, 0.8464], ["O", 0.176, 0.8555, 0.7202], ["O", 0.7963, 0.1216, 0.8213], ["Er", 0.3788, 0.9538, 0.7571], ["Hf", 0.2306, 0.1922, 0.7547], ["O", 0.6642, 0.8992, 0.7846], ["Hf", 0.3471, 0.5121, 0.9329], ["Hf", 0.1526, 0.9812, 0.6876], ["O", 0.7192, 0.244, 0.7103], ["O", 0.549, 0.6387, 0.8163]]}, "definitions": "The barrier for holes is the channel's valence edge less the insulator's, and that for electrons is the insulator's conduction edge less the channel's. By our own rule, the glass's valence edge passes over one filled level for every 20 anions, which in oxides usually puts it 0.2 to 0.7 eV under the highest, and with nitrogen can put it further. Its conduction edge passes over up to as many empty levels that are spread over fewer than ten atoms.", "notes_on_the_results": {"known_limit": "Against 12 measured cases on GaN and SiC, ten of this method's conduction edges were within about 0.8 eV, as often high as low. MgO's was about 3 eV too low, and that of an oxide of Al and Ti 1.5 eV too high. So a change in the barrier for electrons between insulators was no better than predicting none. Where our DFT code holds a lanthanide's 4f shell in the core, it uses pslibrary's PAW files with an added f projector. That projector was set by agreement with VASP, so a repeat in VASP isn't wholly independent. "}, "run_times": ["r²SCAN and HSE06 on the channel's crystal in our DFT code (4 atoms): 11 s on 16 vCPUs (Intel Xeon).", "melt, quench and vibrations of the glass with PET-MAD, 6 runs (99 atoms): 1,912 to 2,862 s each on 4 vCPUs (AMD EPYC).", "r²SCAN relaxation of the glass in our DFT code, 6 runs (99 atoms): 216 to 618 s each on 16 vCPUs (AMD EPYC, Intel Xeon).", "levels of the glass in our DFT code, once with HSE06 and twice with dielectric-dependent PBE0, 6 runs (99 atoms): 342 to 665 s each on 16 vCPUs (AMD EPYC, Intel Xeon).", "melt and quench of the insulator on the channel with PET-MAD, 10 runs (276 atoms): 792 to 3,692 s each on 16 vCPUs (AMD EPYC).", "r²SCAN relaxation of the stack in our DFT code, 10 runs (366 atoms): 374 to 838 s each on 16 vCPUs (AMD EPYC, Intel Xeon)."]}